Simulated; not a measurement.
{"formula": "K3TlF4", "space_group": "I4/mmm", "property": "relaxed structure and formation energy", "method": {"name": "r²SCAN", "program": "our DFT code", "known_error": "On oxides and halides in our tests, it missed measured formation enthalpies by 0.07 eV per atom and volumes by 1% on average. Its competing phases and elements may have used any of our builds. Put on one zero, their energies agreed within 0.13 meV per atom in nine of ten, but about one magnetic run in fifty ended in another state."}, "notes": ["A learned potential took the relaxation's first steps, and DFT finished it. No distortion of lower symmetry was looked for, except any that an order of spins or orbitals brings, so the crystal may be unstable against one.", "The values with spin–orbit coupling rest on a further run, with no atom moved. All the others leave it out. In our tests on six compounds, our DFT code and VASP differed by 0.01 eV per atom on average in the coupling's effect on the formation energy.", "The hull is built from a list of measured and predicted phases of these elements, in the same method. Most of those were relaxed by a learned potential and then loosely by DFT, which in a few left the potential's cell as it was.", "Without spin–orbit coupling, which lowers free atoms of Tl, Pb, Bi and Po, the cohesive energy is too high.", "A label such as K1 counts that element's sites, in the structure's order.", "The formation energy is relative to bcc K, hcp Tl and F₂ molecules.", "Without spin–orbit coupling, the gap in r²SCAN of a halide of Tl or Pb is typically about 10% too narrow.", "With spin–orbit coupling a gap in r²SCAN is usually too narrow, so it needn't be nearer the real one than the gap without."], "structure": {"cell": {"a": 5.39, "c": 10.782}, "sites": [["K", "2a", 0, 0, 0], ["K", "4d", 0, 0.5, 0.25], ["Tl", "2b", 0, 0, 0.5], ["F", "4c", 0, 0.5, 0], ["F", "4e", 0, 0, 0.2429]], "relaxed_in": "r²SCAN", "before_relaxation": {"source": "a calculated one from the Alexandria database", "space_group": "I4/mmm", "cell": {"a": 5.49, "c": 10.981}, "sites": [["K", "2a", 0, 0, 0], ["K", "4d", 0, 0.5, 0.25], ["Tl", "2b", 0, 0, 0.5], ["F", "4c", 0, 0.5, 0], ["F", "4e", 0, 0, 0.2434]]}}, "values": {"formation_energy_eV_per_atom": -2.652, "energy_above_hull_meV_per_atom": 15, "cohesive_energy_eV_per_atom": 3.67, "band_gap_eV": 4.43, "gap_is_direct": false, "least_direct_gap_eV": 4.65, "density_g_per_cm3": 4.22, "volume_Å3_per_atom": 19.58, "magnetic_order": "none", "formation_energy_with_spin_orbit_eV_per_atom": -2.629, "band_gap_with_spin_orbit_eV": 3.91, "least_direct_gap_with_spin_orbit_eV": 3.91, "dimensions_of_bonding": 3, "is_polar": false, "nearest_neighbours_Å": {"K–F": 2.62, "Tl–F": 2.69}, "neighbours": {"K1": "6 F (2 at 2.62 and 4 at 2.69 Å) [KF₆ octahedron]", "K2": "6 F at 2.70 Å [KF₆ octahedron]", "Tl": "6 F (4 at 2.69 and 2 at 2.77 Å) [TlF₆ octahedron]", "F1": "4 K (2 at 2.69 and 2 at 2.70 Å) and 2 Tl at 2.69 Å", "F2": "5 K (1 at 2.62 and 4 at 2.70 Å) and 1 Tl at 2.77 Å"}, "shortest_distances_of_other_pairs_Å": {"K–K": 3.81, "K–Tl": 3.81}, "lowest_mixture_of_other_formulas": [{"formula": "KF", "space_group": "Fm-3m", "share_of_atoms": 0.75, "formation_energy_eV_per_atom": -2.929, "structure_is_from": "the Materials Project"}, {"formula": "TlF", "space_group": "Pbcm", "share_of_atoms": 0.25, "formation_energy_eV_per_atom": -1.882, "structure_is_from": "the Materials Project"}], "energy_above_that_mixture_meV_per_atom": 15}, "notes_on_the_results": {"notes": ["Through its 6 F, Tl shares corners with 4 Tl (Tl–F–Tl 180°). That count leaves out K.", "Another structure of this formula, one from OQMD in space group P4mm, lies 2 meV per atom above the crystal, which counts as a tie, and has nearly the same volume.", "No moments survive from a start with parallel spins.", "The band gap is indirect, from the zone-boundary point k = (0.5, 0.5, 0.5) to the zone-boundary point k = (0.5, 0, 0.5). The least direct gap lies at the zone-boundary point k = (0.5, 0.5, 0). Here k is in the reciprocal axes of the conventional cell."]}, "run_times": {"relaxation_and_ground_state": ["The learned potential PET-MAD, first guess at the structure, which DFT may not use (8 atoms): 10 s on 4 vCPUs (AMD EPYC).", "Our DFT code, r²SCAN single point, 3 runs (8 atoms): from 5 s (245 k-points) to 11 s (75 k-points, spin-polarised) on 4 vCPUs (Intel Xeon), summing to 21 s.", "Our DFT code, r²SCAN relaxation (8 atoms, 75 k-points, 4 steps): 7 s on 4 vCPUs (Intel Xeon).", "Our DFT code, r²SCAN single point with band energies, 2 runs (8 atoms, 75 k-points): 9 s (bands at 63 k-points) and 9 s (bands at 42 k-points) on 4 vCPUs (Intel Xeon).", "Our DFT code, r²SCAN+SOC single point with band energies (8 atoms, 36 k-points, bands at 10 k-points): 10 s on 4 vCPUs (Intel Xeon).", "Our DFT code, r²SCAN+SOC single point with band energies (8 atoms, 36 k-points, with a search for the band edges over many further k-points): 6 s on 16 vCPUs (Intel Xeon).", "Together these used 6.0 vCPU-minutes."]}}